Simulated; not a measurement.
{"formula": "Cs2AgVS4", "space_group": "Fddd", "property": "formation and cohesive energy", "units": {"formation energy": "eV per atom", "cohesive energy": "eV per atom"}, "notes": ["The measured volume is a single paper's, mostly at room temperature, and other papers' can differ from it by 1 or 2%.", "These energies are for 0 K, without zero-point motion, and without spin–orbit coupling unless their method names it.", "The starting structure is a measured one from the Crystallography Open Database, with 16 atoms in the primitive cell.", "A method without structure_from relaxed the crystal itself. Its time sums all of its runs on this crystal, with any search of magnetic orders. A method with structure_from starts from that ground state, whose runs its time leaves out, and so does one with relaxed_again_from, which then relaxes the crystal by its own method. Runs on elements and free atoms, which many crystals share, are mostly left out too. Machines differ, so like runs' times can differ severalfold. K-points are counted before symmetry."], "calculated": {"the local density approximation": [{"method": "LDA", "program": "our DFT code", "notes": ["Its PAW files were made for PBE, and in tests two programs' LDA formation energies typically differed by 0.01 eV per atom, and by 0.02 in oxides."], "values": {"formation energy": -1.033}, "volume_above_measured_percent": -9.4, "vCPU_hours": 0.12, "longest_run": "Our DFT code, LDA relaxation (16 atoms, 20 k-points, 6 steps): 26 s on 4 vCPUs (AMD EPYC)"}], "GGAs": [{"method": "BLYP", "program": "our DFT code", "values": {"formation energy": -1.105}, "volume_above_measured_percent": 16.1, "vCPU_hours": 0.23, "longest_run": "Our DFT code, BLYP relaxation (16 atoms, 20 k-points, 5 steps): 32 s on 4 vCPUs (AMD EPYC)"}, {"method": "PBE", "program": "VASP 6.6.1", "values": {"formation energy": -1.01}, "volume_above_measured_percent": 6.0}, {"method": "PBE", "program": "our DFT code", "values": {"formation energy": -1.014}, "volume_above_measured_percent": 6.1, "vCPU_hours": 0.17, "longest_run": "Our DFT code, PBE single point (16 atoms, 80 k-points): 24 s on 4 vCPUs (AMD EPYC)"}, {"method": "PBEsol", "program": "our DFT code", "values": {"formation energy": -1.007}, "volume_above_measured_percent": -3.2, "vCPU_hours": 0.17, "longest_run": "Our DFT code, PBEsol single point (16 atoms, 80 k-points): 22 s on 4 vCPUs (AMD EPYC)"}, {"method": "PBEsol", "program": "VASP 6.6.1", "values": {"formation energy": -1.005}, "volume_above_measured_percent": -3.2}, {"method": "revPBE", "program": "our DFT code", "values": {"formation energy": -0.988}, "volume_above_measured_percent": 14.9, "vCPU_hours": 0.31, "longest_run": "Our DFT code, revPBE single point with band energies (16 atoms, 20 k-points, bands at 40 k-points): 45 s on 4 vCPUs (AMD EPYC)"}, {"method": "RPBE", "program": "our DFT code", "values": {"formation energy": -0.992}, "volume_above_measured_percent": 17.1, "vCPU_hours": 0.22, "longest_run": "Our DFT code, RPBE single point with band energies (16 atoms, 20 k-points, bands at 29 k-points): 45 s on 4 vCPUs (AMD EPYC)"}], "GGAs with dispersion forces": [{"method": "BEEF-vdW", "program": "VASP 6.6.1", "values": {"formation energy": -1.045}, "volume_above_measured_percent": 8.5}, {"method": "optB86b-vdW", "program": "VASP 6.6.1", "values": {"formation energy": -1.062}, "volume_above_measured_percent": -2.5}, {"method": "optB88-vdW", "program": "VASP 6.6.1", "values": {"formation energy": -1.109}, "volume_above_measured_percent": -1.1}, {"method": "PBE+D3", "program": "our DFT code", "values": {"formation energy": -0.987}, "volume_above_measured_percent": -1.8, "vCPU_hours": 0.16, "longest_run": "Our DFT code, PBE+D3 single point with band energies (16 atoms, 20 k-points, bands at 35 k-points): 29 s on 4 vCPUs (AMD EPYC)"}, {"method": "rev-vdW-DF2", "program": "VASP 6.6.1", "values": {"formation energy": -1.053}, "volume_above_measured_percent": -1.8}, {"method": "revPBE+D3", "program": "our DFT code", "values": {"formation energy": -0.931}, "volume_above_measured_percent": -0.9, "vCPU_hours": 0.2, "longest_run": "Our DFT code, revPBE+D3 single point with band energies (16 atoms, 20 k-points, bands at 35 k-points): 39 s on 4 vCPUs (AMD EPYC)"}, {"method": "rVV10", "program": "VASP 6.6.1", "values": {"formation energy": -1.055}, "volume_above_measured_percent": -0.7}, {"method": "vdW-DF-cx", "program": "VASP 6.6.1", "values": {"formation energy": -1.043}, "volume_above_measured_percent": -3.4}, {"method": "vdW-DF2", "program": "VASP 6.6.1", "values": {"formation energy": -1.163}, "volume_above_measured_percent": 9.2}, {"method": "vdW-DF3-opt2", "program": "VASP 6.6.1", "values": {"formation energy": -1.054}, "volume_above_measured_percent": -3.1}], "meta-GGAs": [{"method": "LAK", "program": "VASP 6.6.1", "values": {"formation energy": -1.191}, "volume_above_measured_percent": 4.7, "notes_on_the_results": {"notes": ["Its formation energy is from bcc Cs (space group Im-3m), fcc Ag (space group Fm-3m), bcc V (space group Im-3m, antiferromagnetic in LAK, unlike the real metal) and orthorhombic S₈ (space group Fddd)."]}}, {"method": "MS2", "program": "VASP 6.6.1", "values": {"formation energy": -1.058}, "volume_above_measured_percent": 2.2}, {"method": "revTPSS", "program": "VASP 6.6.1", "notes": ["In our tests this functional took one or more elements, which it isn't run on, to energies that seem too low by over 0.1 eV per atom. A compound could do the same."], "values": {"formation energy": -0.996}, "volume_above_measured_percent": 2.8}, {"method": "r²SCAN", "program": "our DFT code", "values": {"formation energy": -1.169, "cohesive energy": 3.76}, "volume_above_measured_percent": 2.5, "vCPU_hours": 0.18, "longest_run": "Our DFT code, r²SCAN single point (16 atoms, 80 k-points): 26 s on 4 vCPUs (AMD EPYC)"}, {"method": "r²SCAN", "program": "VASP 6.6.1", "values": {"formation energy": -1.173, "cohesive energy": 3.75}, "volume_above_measured_percent": 2.4}, {"method": "r²SCAN", "program": "ABINIT 10.8.3", "values": {"formation energy": -1.167}, "volume_above_measured_percent": 3.1}, {"method": "r²SCAN+D3", "program": "our DFT code", "values": {"formation energy": -1.149}, "volume_above_measured_percent": -1.2, "vCPU_hours": 0.2, "longest_run": "Our DFT code, r²SCAN+D3 relaxation (16 atoms, 20 k-points, 6 steps): 32 s on 4 vCPUs (AMD EPYC)"}, {"method": "r²SCAN+D4", "program": "our DFT code", "values": {"formation energy": -1.154}, "volume_above_measured_percent": 0.2, "vCPU_hours": 0.2, "longest_run": "Our DFT code, r²SCAN+D4 relaxation (16 atoms, 20 k-points, 6 steps): 31 s on 4 vCPUs (AMD EPYC)"}, {"method": "r²SCAN+rVV10", "program": "our DFT code", "values": {"formation energy": -1.164, "cohesive energy": 3.91}, "volume_above_measured_percent": -1.8, "vCPU_hours": 0.22, "longest_run": "Our DFT code, r²SCAN+rVV10 single point (16 atoms, 20 k-points, spin-polarised): 25 s on 4 vCPUs (AMD EPYC)"}, {"method": "r²SCAN-L", "program": "VASP 6.6.1", "notes": ["In our tests this functional took one or more elements, which it isn't run on, to energies that seem too low by over 0.1 eV per atom. A compound could do the same."], "values": {"formation energy": -1.143}, "volume_above_measured_percent": 1.5}, {"method": "SCAN", "program": "VASP 6.6.1", "values": {"formation energy": -1.17}, "volume_above_measured_percent": 1.1, "notes_on_the_results": {"notes": ["Its formation energy is from bcc Cs (space group Im-3m), fcc Ag (space group Fm-3m), bcc V (space group Im-3m, ferromagnetic in SCAN, unlike the real metal) and orthorhombic S₈ (space group Fddd)."]}}], "hybrid functionals": [{"method": "B3LYP", "program": "our DFT code", "values": {}, "volume_above_measured_percent": 12.5, "vCPU_hours": 1.1, "longest_run": "Our DFT code, B3LYP relaxation (16 atoms, 15 k-points, 6 steps): 50 s on 16 vCPUs (AMD EPYC)"}, {"method": "HSE06", "program": "our DFT code", "values": {"formation energy": -1.102}, "volume_above_measured_percent": 4.6, "vCPU_hours": 0.57, "longest_run": "Our DFT code, HSE06 relaxation (16 atoms, 15 k-points, 4 steps): 44 s on 16 vCPUs (AMD EPYC)", "notes_on_the_results": {"notes": ["Its formation energy is from bcc Cs (space group Im-3m), fcc Ag (space group Fm-3m), bcc V (space group Im-3m, ferromagnetic in the lowest state that our search found in HSE06, unlike the real metal; the moments lower it by about 35 meV per atom) and orthorhombic S₈ (space group Fddd)."]}}, {"method": "HSE06+D3", "program": "our DFT code", "values": {"formation energy": -1.084}, "volume_above_measured_percent": -5.7, "vCPU_hours": 0.44, "longest_run": "Our DFT code, r²SCAN+rVV10 single point (16 atoms, 20 k-points, spin-polarised): 25 s on 4 vCPUs (AMD EPYC)", "notes_on_the_results": {"notes": ["Its formation energy is from bcc Cs (space group Im-3m), fcc Ag (space group Fm-3m), bcc V (space group Im-3m, ferromagnetic in the lowest state that our search found in HSE06+D3, unlike the real metal; the moments lower it by about 35 meV per atom) and orthorhombic S₈ (space group Fddd)."]}}, {"method": "HSEsol", "program": "our DFT code", "values": {"formation energy": -1.105}, "volume_above_measured_percent": -1.9, "vCPU_hours": 3.0, "longest_run": "Our DFT code, HSEsol relaxation (16 atoms, 15 k-points, 5 steps): 7.7 min on 16 vCPUs (AMD EPYC)", "notes_on_the_results": {"notes": ["Its formation energy is from bcc Cs (space group Im-3m), fcc Ag (space group Fm-3m), bcc V (space group Im-3m, ferromagnetic in the lowest state that our search found in HSEsol, unlike the real metal) and orthorhombic S₈ (space group Fddd)."]}}, {"method": "PBE0", "program": "our DFT code", "values": {}, "volume_above_measured_percent": 4.3, "vCPU_hours": 0.77, "longest_run": "Our DFT code, r²SCAN single point (16 atoms, 80 k-points): 42 s on 4 vCPUs (AMD EPYC)"}, {"method": "r²SCAN0", "program": "our DFT code", "values": {}, "volume_above_measured_percent": 2.6, "vCPU_hours": 0.63, "longest_run": "Our DFT code, r²SCAN0 relaxation (16 atoms, 15 k-points, 4 steps): 50 s on 16 vCPUs (AMD EPYC)"}, {"method": "r²SCANh", "program": "our DFT code", "values": {}, "volume_above_measured_percent": 2.5, "vCPU_hours": 0.61, "longest_run": "Our DFT code, r²SCANh relaxation (16 atoms, 15 k-points, 4 steps): 48 s on 16 vCPUs (AMD EPYC)"}]}, "without_a_value": [{"methods": ["AM05 in VASP"], "why": "It ran, and gave no value of this that we count. Its report says: Elemental S couldn't be calculated in AM05, so there is no formation energy."}, {"methods": ["PBE+U in our DFT code"], "why": "It ran, and gave no value of this that we count."}, {"methods": ["OFR2 in VASP"], "why": "Our set-up doesn't run it."}]}